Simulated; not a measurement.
{"reaction": "Sb(NiPr2)3 → Sb(NiPr2)2 + NiPr2", "what": "Loss of NiPr2 from tris(diisopropylamido)antimony as a radical, in the gas", "ligands": {"NiPr2": "diisopropylamido"}, "about": "Each species is calculated as one uncharged molecule in vacuum, in its lowest form found, whatever its form in a real solid, liquid or vapour. Molecules are chosen to fill series, and some have never been made.", "series": ["Loss of NiPr2 from M(NiPr2)3 as a radical, in the gas", "Loss of X from SbX3 as a radical, in the gas", "Loss of NiPr2 from Sb(NiPr2)Z2 as a radical, in the gas"], "method": {"program": "The DFT code, in Gaussian basis sets, with all electrons and scalar relativity (X2C).", "structures": "Shapes, conformers and spins were searched with the learned potential OrbMol-v2. The lowest few of each spin were then relaxed in PBE0-D3(BJ), which also gave the harmonic vibrations. That used x2c-TZVPPall on C and H, and the energies' basis on other atoms.", "energies": "Single points on those structures, each with a search for lower electronic states, in x2c-TZVPPall (quadruple zeta from K on) with added diffuse functions, and with no counterpoise correction. Open shells are unrestricted, and so is a singlet where that lowers it. Each species has the spin that is lowest in ωB97M-V, which is the main method. ωB97M(2) is a double hybrid.", "thermal_terms": "An ideal gas at 1 bar, of rigid rotors with PBE0-D3(BJ)'s unscaled harmonic vibrations. The entropy of modes under about 100 cm⁻¹ is damped by Grimme's formula. Only one conformer counts, so entropies and free energies of floppy molecules are rough. All the methods share these terms, and the spin–orbit shift.", "charges_and_bond_orders": "Intrinsic charges and spin populations come from the DFT code's own form of intrinsic atomic orbitals, and bond orders are Wiberg–Mayer indices in similar orbitals.", "spin_orbit_coupling": "Its shift is that of self-consistent two-component PBE0, in a triple-zeta basis with spin–orbit core potentials on heavy atoms. A light degenerate radical has its first-order lowering instead, and a free F, Cl or Br atom has its hydride's shift plus that lowering (an atom's from the DFT code's built-in PBE atom)."}, "check_against_measurements": "This reaction counts as unchecked, as the check had too few cases like it. On 36 measured main-group bond enthalpies (nearly all to H, halogens or alkyls, and none of them to Ga or In), ωB97M-V is off by a mean of 10 kJ/mol (3.1%), and passes the marks that were set beforehand.", "check_of_the_search": "Of 139 random reactions that were searched again, with 2.5 times the effort and other random starts, 0 of 263 species and 2 of 32 saddles came out over 4 kJ/mol lower. The largest fall in a barrier was 41 kJ/mol (13%). The reaction enthalpies moved by a mean of 0.1 kJ/mol (0.04%). That leaves out 1 whose repeat hadn't ended.", "products_less_reactants": {"enthalpy_at_298_K_kJ_per_mol": {"ωB97M-V": 203.0, "PBE0-D3(BJ)": 187.8, "r²SCAN-D4": 168.2, "ωB97M(2)": 205.8}, "agreement": "The 4 values agree on its sign. They span 38 kJ/mol, or 19% of ωB97M-V's.", "its_parts_kJ_per_mol": {"ωB97M-V electronic energy": 214.8, "spin–orbit shift": -0.9, "PBE0-D3(BJ) zero-point energy": -12.9, "heating to 298 K": 2.0}, "PBE0-D3(BJ)_entropy_at_298_K_J_per_mol_K": 233, "ωB97M-V_Gibbs_energy_at_1_bar_kJ_per_mol": {"298 K": 134, "500 K": 86, "700 K": 41}, "D3(BJ)_dispersion's_part_of_PBE0's_value_kJ_per_mol": 49.3}, "the_broken_bond_in_PBE0-D3(BJ)": {"ligand": "NiPr2", "distances_Å": {"Sb–N": 2.041}, "bond_order": 0.81, "relaxed_force_constant_N_per_m": 255, "ligand's_intrinsic_charge_e": -0.37, "ligand's_Bader_charge_e": -0.54, "electronic_energy_to_part_the_unrelaxed_fragments_kJ_per_mol": 260, "their_relaxation_afterwards_kJ_per_mol": {"the rest": -21, "the ligand": -40}}, "ceilings_on_the_rate": {"method": "A rough ceiling, as no path was searched: the equilibrium constant, times the rate at which the two products would rejoin if every collision of hard spheres 5 Å across did so, and at most kT/h. A barrier to rejoining, a change of spin or the need to line up makes the real rate lower, perhaps by powers of ten. It's the forward rate alone, in the high-pressure limit, so a small molecule at a reactor's pressure can be far slower, and a surface far faster. The rates aren't checked against measurements, and an error of 10 kJ/mol changes one 8-fold at 300 °C. The methods share their entropies, whose error can be tenfold too, and isn't in the spread.", "200 °C": {"log10_of_the_rate_per_s": {"ωB97M-V": -0.6, "PBE0-D3(BJ)": 1.1, "r²SCAN-D4": 3.3, "ωB97M(2)": -0.9}, "spread_across_methods_in_powers_of_ten": 4.2, "in_ωB97M-V": {"set_by": "the products' parting", "ΔH_kJ_per_mol": 201, "log10_of_the_prefactor_of_exp(−ΔH/RT)_per_s": 21.6}}, "300 °C": {"log10_of_the_rate_per_s": {"ωB97M-V": 3.3, "PBE0-D3(BJ)": 4.6, "r²SCAN-D4": 6.4, "ωB97M(2)": 3.0}, "spread_across_methods_in_powers_of_ten": 3.4, "in_ωB97M-V": {"set_by": "the products' parting", "ΔH_kJ_per_mol": 200, "log10_of_the_prefactor_of_exp(−ΔH/RT)_per_s": 21.5}}, "400 °C": {"log10_of_the_rate_per_s": {"ωB97M-V": 5.9, "PBE0-D3(BJ)": 7.1, "r²SCAN-D4": 8.6, "ωB97M(2)": 5.7}, "spread_across_methods_in_powers_of_ten": 2.9, "in_ωB97M-V": {"set_by": "the products' parting", "ΔH_kJ_per_mol": 199, "log10_of_the_prefactor_of_exp(−ΔH/RT)_per_s": 21.4}}}, "species": [{"species": "Sb(NiPr2)3", "name": "tris(diisopropylamido)antimony", "formula": "C18H42N3Sb", "spin": "singlet", "starts_relaxed": {"by the learned potential": 56, "by DFT, until clearly higher": 2}, "in_PBE0-D3(BJ)": {"bonds_to_the_centre": [{"ligand": "NiPr2", "count": 3, "distances_Å": {"Sb–N": 2.031}, "bond_order": 0.84, "relaxed_force_constant_N_per_m": 256, "ligand's_intrinsic_charge_e": -0.34}], "angles_degrees": {"N–Sb–N": [94, 96, 103]}, "centre's_charge_e": {"intrinsic": 1.06, "Bader": 1.61}, "dipole_moment_D": 0.37, "highest_filled_level_eV": -5.38, "orbital_gap_eV": 5.16, "zero_point_energy_kJ_per_mol": 1535.6, "entropy_at_298_K_J_per_mol_K": 782, "strongest_harmonic_infrared_bands_[cm⁻¹,km/mol]": [[1229, 178], [1258, 120], [3044, 173], [3112, 256], [3118, 161]], "atoms_Å": "Sb 0.000 0.000 0.000; C -3.445 0.336 0.052; C -2.713 0.180 -1.275; C -2.680 -1.286 -1.702; N -1.398 0.813 -1.228; C -1.053 1.717 -2.315; C -1.951 2.951 -2.368; C -1.023 1.034 -3.679; H -3.527 1.389 0.327; H -2.906 -0.179 0.854; H -4.449 -0.093 0.004; H -3.295 0.721 -2.028; H -2.172 -1.897 -0.951; H -3.692 -1.682 -1.818; H -2.151 -1.406 -2.647; H -0.041 2.071 -2.101; H -1.958 3.477 -1.414; H -2.981 2.690 -2.621; H -1.596 3.643 -3.136; H -0.689 1.727 -4.455; H -2.018 0.681 -3.962; H -0.348 0.178 -3.665; C 2.603 1.426 -2.949; C 2.486 1.171 -1.449; C 3.881 1.141 -0.826; N 1.685 -0.006 -1.143; C 2.250 -1.302 -1.503; C 1.275 -2.151 -2.309; C 2.773 -2.083 -0.300; H 3.151 2.352 -3.140; H 1.623 1.503 -3.416; H 3.147 0.618 -3.446; H 1.954 2.014 -0.997; H 4.494 0.345 -1.255; H 4.398 2.085 -1.015; H 3.835 0.991 0.252; H 3.106 -1.102 -2.156; H 0.384 -2.392 -1.721; H 1.733 -3.096 -2.609; H 0.951 -1.622 -3.206; H 3.261 -3.010 -0.611; H 1.952 -2.350 0.372; H 3.491 -1.489 0.266; C 2.404 2.715 2.223; C 1.513 1.505 1.974; C 1.041 0.909 3.304; N 0.476 1.730 0.973; C -0.473 2.830 1.043; C 0.083 4.140 0.482; C -1.131 3.067 2.399; H 1.871 3.503 2.757; H 3.259 2.425 2.838; H 2.780 3.127 1.286; H 2.164 0.742 1.526; H 0.382 0.055 3.134; H 1.900 0.560 3.882; H 0.503 1.634 3.915; H -1.277 2.531 0.365; H -0.723 4.869 0.358; H 0.541 3.973 -0.494; H 0.831 4.586 1.136; H -1.571 2.148 2.791; H -1.929 3.806 2.293; H -0.428 3.454 3.138"}}, {"species": "Sb(NiPr2)2", "name": "bis(diisopropylamido)antimony", "formula": "C12H28N2Sb", "spin": "doublet", "⟨S²⟩_in_ωB97M-V": 0.754, "starts_relaxed": {"by the learned potential": 52, "by DFT, until clearly higher": 2}, "in_PBE0-D3(BJ)": {"bonds_to_the_centre": [{"ligand": "NiPr2", "count": 2, "distances_Å": {"Sb–N": 2.029}, "bond_order": 0.94, "relaxed_force_constant_N_per_m": 270, "ligand's_intrinsic_charge_e": -0.3}], "angles_degrees": {"N–Sb–N": [94]}, "centre's_charge_e": {"intrinsic": 0.6, "Bader": 1.01}, "centre's_intrinsic_spin_population": 0.79, "dipole_moment_D": 0.71, "highest_filled_level_eV": -4.53, "orbital_gap_eV": 2.6, "zero_point_energy_kJ_per_mol": 1020.2, "entropy_at_298_K_J_per_mol_K": 625, "strongest_harmonic_infrared_bands_[cm⁻¹,km/mol]": [[1223, 165], [3035, 92], [3111, 113], [3119, 176], [3131, 140]], "atoms_Å": "Sb 0.000 0.000 0.000; C 3.882 -0.755 1.536; C 2.561 0.001 1.617; C 2.703 1.266 2.459; N 1.989 0.262 0.303; C 2.768 1.073 -0.623; C 3.093 0.297 -1.893; C 2.104 2.406 -0.956; H 4.225 -1.028 2.537; H 4.668 -0.150 1.078; H 3.772 -1.668 0.951; H 1.845 -0.654 2.123; H 1.738 1.765 2.562; H 3.405 1.969 2.003; H 3.077 1.029 3.458; H 3.716 1.305 -0.126; H 3.627 -0.623 -1.654; H 3.706 0.889 -2.577; H 2.170 0.025 -2.412; H 2.750 3.016 -1.592; H 1.881 2.966 -0.047; H 1.168 2.250 -1.500; C -2.472 -2.101 0.766; C -1.146 -2.400 1.458; C -1.157 -1.886 2.893; N 0.007 -1.893 0.728; C 0.957 -2.867 0.206; C 0.353 -3.754 -0.879; C 1.593 -3.707 1.309; H -2.469 -2.479 -0.258; H -3.306 -2.558 1.303; H -2.660 -1.023 0.732; H -1.047 -3.489 1.498; H -0.233 -2.160 3.405; H -2.001 -2.291 3.456; H -1.234 -0.796 2.899; H 1.757 -2.279 -0.253; H -0.462 -4.367 -0.484; H 1.104 -4.432 -1.291; H -0.043 -3.143 -1.692; H 0.862 -4.357 1.795; H 2.042 -3.070 2.072; H 2.374 -4.349 0.895"}}, {"species": "NiPr2", "name": "diisopropylaminyl radical", "formula": "C6H14N", "smiles": "CC(C)[N]C(C)C", "spin": "doublet", "⟨S²⟩_in_ωB97M-V": 0.754}], "run_times": ["search over shapes, conformers and spins, with the learned potential OrbMol-v2, 3 runs (21 to 64 atoms): 61 to 1,306 s each on 4 vCPUs (AMD EPYC).", "PBE0-D3(BJ) relaxations and vibrations, in the DFT code (64 atoms): 1,351 s on 32 vCPUs (AMD EPYC).", "single points in four functionals, with PBE0's charges and bond orders, in the DFT code (64 atoms): 419 s on 32 vCPUs (AMD EPYC).", "PBE0-D3(BJ) relaxations and vibrations, in the DFT code (43 atoms): 1,162 s on 16 vCPUs (AMD EPYC).", "single points in four functionals, with PBE0's charges and bond orders, in the DFT code (43 atoms): 328 s on 16 vCPUs (AMD EPYC).", "PBE0-D3(BJ) relaxations and vibrations, in the DFT code (21 atoms): 71 s on 8 vCPUs (AMD EPYC).", "single points in four functionals, with PBE0's charges and bond orders, in the DFT code (21 atoms): 65 s on 8 vCPUs (AMD EPYC).", "PBE0 single points without and with spin–orbit coupling, in the DFT code (64 atoms): 44 s on 32 vCPUs (AMD EPYC).", "PBE0 single points without and with spin–orbit coupling, in the DFT code (43 atoms): 171 s on 16 vCPUs (AMD EPYC).", "PBE0 single points without and with spin–orbit coupling, in the DFT code (21 atoms): 93 s on 8 vCPUs (AMD EPYC).", "PBE0-D3(BJ) single points of the two unrelaxed fragments, in the DFT code (43 atoms): 31 s on 16 vCPUs (AMD EPYC)."]}